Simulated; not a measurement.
{"title": "The resistivity that dilute Hf adds to Al3Sc", "method": "Plane-wave PAW DFT in our DFT code, at 570 eV with a Fermi–Dirac smearing of 0.1 eV. In a small cell of 64 sites, r²SCAN relaxed each defect from one or more shaken starts with no symmetry, and the lowest end was searched for lower electronic and magnetic states in each functional but LAK, which is run without spin, and only where r²SCAN finds no moment. A moment that gains under 0.01 eV is dropped. That form, and up to two within 0.2 eV of it, were then relaxed with their symmetry held in a large cell of 216 sites at the crystal's own lattice, which chose between them. The resistivity is that of a lone defect in the infinite metal, to all orders in the large cell's self-consistent potential (on 4×4×4 k-points), and is averaged over its equivalent sites and orientations. One at.% is one defect for each 100 of the crystal's atoms. PBEsol, RPBE and LAK take the same structure, scaled to their own volume of the crystal. It's the cold, dilute limit, with no phonons, clusters or Kondo effect, and with no spin–orbit coupling unless that is named.", "our tests": "In our r²SCAN tests on about ten symmetric defects in six good metals, a denser mesh or a smearing of 0.04 eV changed the resistivity by at most 2%, and a cell of half the size by at most 4% (or 5% for one very weak scatterer). On 28 impurities' places, about twice as many fresh starts of the same kinds found nothing lower by more than about 0.01 eV, but other kinds of start often did. The functionals' spread is no bound on the error. Where H, B, C, N, O, F, P, S, Cl or Ar stands for a host atom, it was also searched from farther off that site. That found a lower form or pair at about one site in five, as their records say. Other guests had that search only in a few roomy hosts. About 600 of the searched sites also had a wider search in VASP, which led to a still lower form or pair at about 4% of them, so some of the rest probably have one too.", "lab check": "This method passed its lab check on elemental metals. The main method differed from the measured residual resistivities of 67 solutes and vacancies, in 12 elemental metals, by 30% on average, where our limit for passing is 35%. The 6 vacancies were off by a factor of 1.6 on average (5 too high), and the 12 solutes in cobalt by a factor of 1.6 on average (11 too low). The worst was a magnetic solute, too low by a factor of 4.9 in r²SCAN, but within a quarter in three other functionals. The main method differed from 6 less certain values, among them Ru's only two, by a factor of 2.3 on average. We found no measurement for Rh, Ir or a compound.", "host": {"formula": "Al3Sc", "structure": "L12", "space group": "Pm-3m (221)", "a, b and c in r²SCAN, Å": [4.087, 4.087, 4.087]}, "defects": [{"defect": "Hf on the Sc site", "the added resistivity in the dilute limit, in µΩ·cm per at.%, as a mean over directions": {"r²SCAN": 1.3, "PBEsol": 1.27, "RPBE": 1.28, "LAK": 1.24}, "the methods' range, as % of their mean": 5, "that resistivity from the small cell, in r²SCAN": {"relaxed": 1.29, "with the host's atoms left on their sites": 1.25, "relaxed, with spin–orbit coupling": 1.32}, "the relaxed defect, in r²SCAN": {"nearest atoms' distances from it, Å (and those of their sites in the perfect crystal)": ["12 Al at 2.89 (2.89)"], "largest move of a host atom, Å": 0.0, "swelling of the crystal at a fixed number of sites, Å³, from the stress": -1.9, "Bader charge, e": 0.75, "host atoms' median Bader charges, e": {"Sc": 1.26, "Al": -0.42}}, "search": {"starts": 1}}, {"defect": "Hf on the Al site", "the added resistivity in the dilute limit, in µΩ·cm per at.%, as a mean over directions": {"r²SCAN": 29.5, "PBEsol": 31.0, "RPBE": 30.3, "LAK": 27.5}, "the methods' range, as % of their mean": 12, "that resistivity from the small cell, in r²SCAN": {"relaxed": 29.2, "with the host's atoms left on their sites": 29.9, "relaxed, with spin–orbit coupling": 29.1}, "the relaxed defect, in r²SCAN": {"nearest atoms' distances from it, Å (and those of their sites in the perfect crystal)": ["8 Al at 2.88 (2.89)", "4 Sc at 2.98 (2.89)"], "largest move of a host atom, Å": 0.09, "swelling of the crystal at a fixed number of sites, Å³, from the stress": 12.3, "Bader charge, e": 0.38, "host atoms' median Bader charges, e": {"Sc": 1.26, "Al": -0.42}}, "search": {"starts": 1}, "doubts": ["Some of these results are doubtful; see the notes after them."], "notes_on_the_results": {"doubts": ["In r²SCAN it lies 0.2 eV above two separate defects, Hf on the Sc site and Sc on the Al site, so it's probably only metastable against parting into those."]}}], "where it sits": {"about": "Each place's energy over the lowest one's, in eV, with any host atom that it replaces returned to the crystal. Vibrations are left out, and this doesn't say how much dissolves. The energies depend on the host's chemical potentials, and are given at the two outer bounds, where one of its own point defects costs nothing. A compound that forms a second phase first can stop an eV or more short of either. A functional is left out if those defects lack it, or if in it they would form by themselves. A place that is lowest at both bounds is lowest at any composition, and otherwise these don't settle it.", "at the bound that is rich in Al": {"on the Sc site": {"r²SCAN": 0.0, "PBEsol": 0.0, "RPBE": 0.0}, "on the Al site": {"r²SCAN": 3.65, "PBEsol": 3.49, "RPBE": 3.08}}, "at the bound that is rich in Sc": {"on the Sc site": {"r²SCAN": 0.0, "PBEsol": 0.0, "RPBE": 0.0}, "on the Al site": {"r²SCAN": 0.19, "PBEsol": 0.11, "RPBE": 0.11}}, "halfway between those": {"on the Sc site": {"r²SCAN": 0.0, "PBEsol": 0.0, "RPBE": 0.0}, "on the Al site": {"r²SCAN": 1.92, "PBEsol": 1.8, "RPBE": 1.6}}}, "series": ["The resistivity of Hf in place of an atom in conductors for wiring", "The resistivity of foreign atoms on the Sc site of Al3Sc", "The resistivity of foreign atoms on the Al site of Al3Sc"], "structures, in r²SCAN": {"crystal": {"primitive vectors, Å": [[4.0871, 0.0, 0.0], [0.0, 4.0871, 0.0], [0.0, 0.0, 4.0871]], "atoms, Å": ["Sc 0 0 0", "Al 0 2.0435 2.0435", "Al 2.0435 0 2.0435", "Al 2.0435 2.0435 0"], "supercell, in primitive vectors": [[3, 0, 3], [0, 3, 3], [-3, 0, 3]]}, "Hf on the Sc site": {"place in the crystal, Å": [0.0, 0.0, 0.0], "nearest atoms, from there": ["Hf 0 0 0", "Al -2.042 -2.042 0", "Al 0 2.042 2.042", "Al 2.042 0 2.042", "Al 2.042 2.042 0", "Al 0 2.042 -2.042", "Al 2.042 0 -2.042", "Al 0 -2.042 -2.042", "Al 0 -2.042 2.042", "Al 2.042 -2.042 0", "Al -2.042 0 -2.042", "Al -2.042 0 2.042", "Al -2.042 2.042 0", "Sc 4.086 0 0", "Sc 0 0 4.086", "Sc 0 0 -4.086", "Sc 0 4.086 0", "Sc 0 -4.086 0", "Sc -4.086 0 0"]}, "Hf on the Al site": {"place in the crystal, Å": [0.0, 2.044, 2.044], "nearest atoms, from there": ["Hf 0 0 0", "Al -2.034 0 2.038", "Al 2.034 -2.038 0", "Al 2.034 0 -2.038", "Al 2.034 0 2.038", "Al 2.034 2.038 0", "Al -2.034 -2.038 0", "Al -2.034 0 -2.038", "Al -2.034 2.038 0", "Sc 0 -2.107 -2.107", "Sc 0 -2.107 2.107", "Sc 0 2.107 2.107", "Sc 0 2.107 -2.107", "Al 4.069 0 0", "Al -4.069 0 0", "Al 0 0 4.082", "Al 0 0 -4.082", "Al 0 4.082 0", "Al 0 -4.082 0"]}}, "run_times": ["r²SCAN relaxation of the perfect crystal in our DFT code (4 atoms): 6 s on 8 vCPUs (AMD EPYC).", "r²SCAN relaxations from several starts, without symmetry, in our DFT code, 2 runs (64 atoms): 401 to 727 s each on 16 vCPUs (Intel Xeon, Intel Xeon 6975P-C).", "r²SCAN search for lower electronic states in our DFT code, 2 runs (64 atoms): 235 to 460 s each on 16 vCPUs (AMD EPYC 9755, Intel Xeon).", "PBEsol stresses of the perfect crystal, for its volume, in our DFT code (4 atoms): 9 s on 8 vCPUs (AMD EPYC).", "PBEsol search for lower electronic states in our DFT code, 2 runs (64 atoms): 53 to 55 s each on 16 vCPUs (AMD EPYC, AMD EPYC 9R45).", "RPBE stresses of the perfect crystal, for its volume, in our DFT code (4 atoms): 8 s on 8 vCPUs (AMD EPYC).", "RPBE search for lower electronic states in our DFT code, 2 runs (64 atoms): 99 to 118 s each on 16 vCPUs (AMD EPYC, Intel Xeon 6975P-C).", "r²SCAN relaxation in our DFT code, 2 runs (216 atoms): 152 to 166 s each on 16 vCPUs (Intel Xeon, Intel Xeon 6975P-C).", "r²SCAN residual resistivity in our DFT code, 6 runs (64 to 216 atoms): 50 to 438 s each on 16 vCPUs (AMD EPYC, AMD EPYC 9755, Intel Xeon, Intel Xeon 6975P-C).", "PBEsol residual resistivity in our DFT code, 2 runs (216 atoms): 264 to 896 s each on 16 vCPUs (Intel Xeon, Intel Xeon 6975P-C).", "RPBE residual resistivity in our DFT code, 2 runs (216 atoms): 176 to 509 s each on 16 vCPUs (AMD EPYC, Intel Xeon 6975P-C).", "LAK stresses of the perfect crystal, for its volume, in our DFT code (4 atoms): 9 s on 8 vCPUs (AMD EPYC).", "LAK residual resistivity in our DFT code, 2 runs (216 atoms): 443 to 452 s each on 16 vCPUs (Intel Xeon 6975P-C).", "r²SCAN+SOC residual resistivity in our DFT code, 2 runs (64 atoms): 242 to 377 s each on 16 vCPUs (Intel Xeon, Intel Xeon 6975P-C).", "r²SCAN single point on the perfect supercell in our DFT code, 2 runs (64 to 216 atoms): 6 to 18 s each on 16 vCPUs (AMD EPYC).", "PBEsol single point on the perfect supercell in our DFT code (216 atoms): 18 s on 16 vCPUs (AMD EPYC).", "RPBE single point on the perfect supercell in our DFT code (216 atoms): 18 s on 16 vCPUs (AMD EPYC).", "r²SCAN stresses of the perfect crystal, for its volume, in our DFT code (4 atoms): 10 s on 8 vCPUs (AMD EPYC)."]}